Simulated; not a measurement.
{"formula": "GdFe3(BO3)4", "space_group": "R32", "property": "the band gap in LAK, TASK, mTASK or HLE17, semilocal stand-ins for a hybrid", "method": {"name": "a meta-GGA made for gaps, starting from the crystal as relaxed in r²SCAN+U (U = 2.5 eV on Fe)", "program": "VASP 6.6.1", "settings": {"functional": "HLE17"}, "run_in": "HLE17", "in_general": "Each meta-GGA is self-consistent on the ground state's structure and magnetic order, without spin–orbit coupling. Against measured gaps, our mean signed errors for s–p semiconductors and for insulators over 4.5 eV were: TASK +0.1 and −0.5 eV, mTASK +0.4 and +0.5, LAK −0.2 and −2.4, HLE17 −0.3 and −1.7, and r²SCAN −0.6 and −2.5. All were low for oxides with empty d shells, and TASK averaged −0.7 in oxides and fluorides. VASP gives the levels, and our own scripts find the band edges. Any check in GPAW calls Libxc through a wrapper of our own for LAK and HLE17, and makes some of its PAW files afresh.", "caveats": ["In an insulator, potentials of this kind put the f levels of Gd too near the Fermi level. So a real gap that involves them usually comes out too small, and is often missing where the shell holds electrons.", "HLE17's authors scaled its exchange and correlation empirically, partly to match semiconductors' measured band gaps, and this crystal may have been among those used."]}, "notes": ["In an insulator, potentials of this kind put the f levels of Gd too near the Fermi level. So a real gap that involves them usually comes out too small, and is often missing where the shell holds electrons."], "structure": {"cell": {"a": 9.578, "c": 7.6}, "sites": [["Gd", "3a", 0, 0, 0], ["Fe", "9d", 0.5488, 0, 0], ["B", "3b", 0, 0, 0.5], ["B", "9e", 0.4489, 0, 0.5], ["O", "9e", 0.5923, 0, 0.5], ["O", "9e", 0.8562, 0, 0.5], ["O", "18f", 0.0237, 0.2112, 0.1826]], "relaxed_in": "r²SCAN+U (U = 2.5 eV on Fe)", "starting_structure": "a measured one from the Crystallography Open Database"}, "values": {"band_gap_in_HLE17_in_eV": 1.31, "excess_of_the_least_direct_gap_over_the_band_gap_in_HLE17_in_eV": 0}, "notes_on_the_results": {"notes": ["Band gap in HLE17, by VASP, on the structure and in the magnetic order that r²SCAN+U gave: 1.31 eV, direct. That is in the zone of the magnetic cell, which is twice as large as the crystal's primitive cell and folds its bands.", "Band gap in r²SCAN+U itself, by our DFT code in the ground state: 2.67 eV, indirect.", "Moments within atomic spheres in HLE17: Gd 6.89 μB (r²SCAN+U has 6.90), Fe 3.99 μB (r²SCAN+U has 4.04)."]}, "run_times": {"this_calculation": ["VASP, HLE17 ground state and band-edge search, including its r²SCAN start (40 atoms, 3×3×3 k-mesh, spin-polarised): 2.8 h on 16 vCPUs (AMD EPYC)."]}}